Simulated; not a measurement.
{"formula": "Sr4AuIn3", "space_group": "P4/mmm", "property": "Mössbauer parameters", "of": {"nucleus": "197Au"}, "method": {"name": "r²SCAN", "program": "dft", "known_error": "Those of linear gold(I) were 11 to 38% too small, and those of square-planar gold(III) up to 1.9 mm/s off, most of all where the measured one is near zero."}, "notes": ["Spin–orbit coupling is left out, which can move the gradients at and beside Au and In. In our tests it moved some heavy elements' by next to nothing, and Bi's in Bi₂Se₃ by over half.", "The line was fitted to shifts from −1.47 to +2.45 mm/s, so one outside that range may be further off."], "values": {"sites": {"Au": {"isomer_shift_mm_per_s": null, "quadrupole_splitting_mm_per_s": -0.5, "Vzz_1e21_V_per_m2": -4.69, "asymmetry": 0, "Vzz_axis": "along c"}}}, "structure": {"cell": {"a": 3.945, "c": 16.39}, "sites": [["Sr", "2g", 0, 0, 0.1134], ["Sr", "2g", 0, 0, 0.3726], ["Au", "1c", 0.5, 0.5, 0], ["In", "1d", 0.5, 0.5, 0.5], ["In", "2h", 0.5, 0.5, 0.2453]], "relaxed_in": "r²SCAN", "starting_structure": "a calculated one from the Alexandria database"}, "ground_state": {"method": "r²SCAN", "program": "dft", "energy_above_hull_meV_per_atom": 46, "magnetic_order": "none"}, "notes_on_the_results": {"notes": ["The parameters are for atoms at rest. Velocities are for the γ ray of 77.3 keV. The splitting has the sign of eQVzz, for the ground level's tabulated quadrupole moment Q of +547 mb (Stone, IAEA, INDC(NDS)-0833, 2021).", "At Au the isomer shift comes out as +6.54 mm/s.", "At Au, a coarser mesh of k-points changes the quadrupole splitting by 0.05 mm/s.", "By Löwdin's projections in the DFT code, Au's d orbitals hold 9.71 electrons, and dxy + dx²−y² − (dxz + dyz)/2 − dz² is 0.00, with z along the axis of Vzz. These counts move charge from anions to cations, so they compare only between sites with like neighbours, and to about 0.03 electron. A positive imbalance makes Vzz more positive, but uneven p orbitals, which aren't counted, often outweigh it.", "The isomer shift is against a source in Pt, from the density at the nucleus by a straight line that is fitted to the measured shifts of 12 sites. It misses those by nearly a fifth of their range, so the shift isn't given as a value."]}, "run_times": {"this_property": ["r²SCAN single point with electric field gradients (8 atoms, 1,536 k-points): 99 s on 4 vCPUs (Intel Xeon).", "r²SCAN single point with electric field gradients on a coarser k-mesh as a check (8 atoms, 768 k-points): 58 s on 4 vCPUs (Intel Xeon).", "r²SCAN single point (8 atoms, 324 k-points): 20 s on 4 vCPUs (AMD EPYC).", "Together these used 12 vCPU-minutes."]}}